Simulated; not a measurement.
{"material": "amorphous SiO₂/largely crystalline HfO₂ with an oxide layer of 75% Y and 25% Tl", "family": "dipole layers between amorphous silica and largely crystalline hafnia", "design": {"dopant": "Tl", "codopant": "Y", "share": 75}, "added_cations_1e14_per_cm2": {"Tl": 1.81, "Y": 5.44}, "method": "Learned potentials made this structure. NEP89 quenched the two films, and PET-MAD relaxed them, and then, with every mass set to 25 u, melted the middle of the stack at 5000 K, held it at 3200 K for 4.5 ps, cooled it to 1400 K in 9 ps and then to 100 K, and relaxed it. r²SCAN at 500 eV (PAW, Γ point, dipole correction) then relaxed it for up to 12 steps, towards 0.12 eV/Å. Atoms tagged 0 stayed where the potentials put them, and those tagged 2 moved as one body. The undoped stacks' and crystalline oxides' values were calculated beforehand in the DFT code, with the same PAW files. A threshold shift is the vacuum step of a blank, which is the same stack with a layer of HfO₂, less this stack's.", "check_against_measurements": "This method missed its check: for six elements, differences between mean shifts were 0.32 V off, where 0.25 was allowed and predicting no change gives 0.44. That supports a large change's direction, and not its size. The other quantities are unchecked. No measured shift was compared for Tl. Measured with Y alone, in other stacks: −0.14 V for 0.1 nm of its oxide, and −0.22 V for 0.7 nm (Zheng et al., IEEE Transactions on Electron Devices, 2022).", "limits": "There is no silicon channel, gate metal or fixed charge, and the layer was put at the interface by hand. The potentials have no explicit long-range electrostatics. PET-MAD's energies favour large dipoles more than r²SCAN's do, so it probably exaggerates differences between layers. The slab's free faces can set its gap. The melt's height is fixed by an assumed volume for each oxide, which the added thickness mostly repeats.", "note": "This is one small glass. Its step scatters from glass to glass by 0.6 to 1.2 V, depending on the layer, so only the mean of many is a prediction. A state's shares are as the DFT code divides it among the atoms, and another division would give other shares.", "zero_of_the_shifts": "The blank only adds HfO₂ to HfO₂, which should shift nothing, yet its vacuum step lies 0.26 ± 0.05 V from that of the stack with no layer, for an unknown cause. So the zero of these shifts is unsure by about that much, and those from the blank were mostly more negative than the measured ones.", "threshold_shift_of_all_cells_V": {"mean": -0.614, "standard_error": 0.071, "cells": 126, "mean_from_the_stack_with_no_layer": -0.345}, "r2SCAN": {"vacuum_step_hafnia_less_silica_eV": -0.46, "slab_gap_eV": 3.279, "highest_filled_state_shares": {"Si": 0.04, "O": 0.74, "Hf": 0.0, "Tl": 0.22, "Y": 0.0}, "lowest_empty_state_shares": {"Si": 0.03, "O": 0.45, "Hf": 0.37, "Tl": 0.06, "Y": 0.08}, "threshold_shift_V": -1.453, "largest_force_left_eV_per_angstrom": 0.116, "dopants": {"Tl": {"effective_coordination_number": 5.13, "oxygen_bond_angstrom": 2.839, "share_of_its_oxygens_on_Si": 1.0, "share_of_its_oxygens_on_Hf": 0.15}, "Y": {"effective_coordination_number": 5.56, "oxygen_bond_angstrom": 2.305, "share_of_its_oxygens_on_Si": 0.58, "share_of_its_oxygens_on_Hf": 0.62}}, "Si_O_Si_bridges": 38, "oxygens_on_one_Si": 20, "O_O_bonds": 0}, "structure_from_the_learned_potentials": {"cell_angstrom": [10.5, 10.5, 29.0], "elements": "Si Si O O O O Si Si O Si Si Si O O Si O O O O O Si Si Si O Si Si O O Si Si O Si O O O O O Si Si O O O O O O O O O O O Si O Si O O O Si O O O Si O O O O O O O O Si Si O O O O O O O O Hf Hf O Hf Hf O O Hf O O Hf Hf O O O Hf O O O O O O O Hf O O Hf Hf Hf Hf O O Hf Hf O O O Hf Hf O O O O O O Hf O O Hf Hf O O O O Hf O O Hf O O O Hf O Hf O O Tl Y O O O O Tl Y O O Y O Y O Y O Y", "tags": "010100010111011111010101011000001110111100011011101101011010000110011010122222112222222112211212121211111112222112212221112122121212211111221111111111111111111111", "positions_angstrom": [[0.085, 1.847, 6.187], [1.156, 8.317, 9.306], [5.733, 1.923, 8.849], [1.56, 3.018, 11.533], [9.48, 2.924, 5.556], [9.494, 8.159, 6.127], [8.336, 3.964, 6.182], [2.656, 10.09, 11.551], [6.788, 7.422, 5.897], [3.044, 2.479, 11.055], [7.452, 0.974, 13.315], [4.702, 8.053, 15.615], [6.843, 3.628, 5.608], [3.656, 6.7, 11.899], [4.664, 7.851, 11.276], [2.857, 0.93, 10.643], [6.09, 7.672, 12.012], [10.244, 1.021, 11.004], [8.656, 5.58, 6.078], [8.858, 0.661, 14.113], [0.212, 9.227, 6.478], [0.002, 2.629, 11.271], [4.4, 2.756, 8.454], [8.37, 2.907, 16.135], [8.275, 7.118, 6.559], [8.83, 7.805, 9.568], [1.666, 9.132, 10.593], [4.267, 8.167, 5.115], [3.259, 9.254, 5.866], [3.869, 7.798, 8.234], [1.657, 8.867, 5.754], [5.261, 3.991, 5.869], [9.546, 3.107, 12.431], [8.09, 6.931, 10.657], [10.083, 4.963, 14.311], [4.216, 2.88, 5.244], [4.076, 9.304, 11.614], [9.709, 0.07, 15.362], [7.58, 7.019, 12.193], [3.426, 3.334, 9.668], [1.594, 2.156, 5.638], [10.28, 0.24, 5.991], [2.362, 7.375, 8.662], [4.719, 7.762, 9.628], [4.157, 9.514, 16.168], [8.092, 7.309, 8.179], [8.447, 1.509, 9.309], [1.664, 6.501, 13.815], [7.061, 2.569, 13.381], [3.715, 9.208, 7.436], [6.933, 3.598, 16.351], [8.774, 9.416, 9.908], [5.203, 6.975, 5.794], [7.502, 5.474, 12.68], [8.313, 3.641, 7.763], [8.619, 7.781, 13.148], [8.778, 0.434, 10.511], [0.012, 2.103, 7.788], [10.409, 7.326, 9.635], [4.516, 6.73, 7.234], [3.172, 1.799, 5.915], [5.078, 5.465, 5.169], [3.427, 1.845, 7.526], [3.93, 7.712, 14.267], [10.072, 3.484, 9.889], [3.462, 0.288, 5.358], [4.916, 3.97, 7.481], [4.172, 2.728, 12.139], [7.711, 0.542, 11.744], [9.313, 2.744, 8.656], [3.239, 6.466, 13.466], [0.502, 9.185, 8.096], [7.9, 0.93, 18.042], [4.292, 4.279, 22.072], [1.815, 2.523, 23.83], [4.624, 6.028, 23.884], [9.874, 2.521, 23.884], [1.816, 6.026, 23.83], [2.928, 2.413, 15.158], [6.99, 6.573, 16.441], [3.182, 9.525, 22.357], [7.064, 9.527, 23.828], [5.769, 7.774, 23.458], [0.518, 4.27, 23.459], [4.292, 0.776, 22.073], [1.764, 7.776, 21.871], [0.517, 7.772, 23.458], [3.068, 5.918, 20.287], [3.284, 4.421, 18.175], [0.52, 0.771, 23.459], [8.432, 9.524, 22.356], [8.204, 6.064, 20.208], [4.814, 6.74, 16.609], [9.544, 0.773, 22.072], [9.547, 2.232, 17.898], [7.014, 7.772, 21.871], [0.363, 9.49, 14.995], [1.815, 9.524, 23.83], [7.854, 9.494, 20.055], [7.066, 6.027, 23.831], [6.738, 4.669, 15.107], [4.976, 8.177, 19.259], [7.288, 4.304, 19.627], [8.976, 4.153, 18.357], [5.836, 2.763, 19.438], [10.104, 5.929, 17.953], [3.971, 6.336, 18.58], [3.181, 6.028, 22.357], [5.767, 0.774, 23.459], [4.624, 9.524, 23.883], [7.062, 2.524, 23.828], [1.593, 0.917, 19.713], [6.749, 7.52, 19.865], [9.875, 6.022, 23.881], [1.764, 4.275, 21.874], [2.84, 9.84, 20.165], [8.431, 2.522, 22.358], [8.432, 6.022, 22.356], [4.622, 2.528, 23.885], [10.295, 0.336, 18.945], [2.961, 2.434, 20.183], [0.441, 5.518, 19.642], [9.542, 4.27, 22.073], [8.264, 2.452, 20.19], [3.182, 2.527, 22.356], [7.014, 0.774, 21.872], [0.002, 1.262, 16.188], [5.767, 4.276, 23.46], [8.419, 4.124, 13.729], [7.012, 4.276, 21.874], [5.753, 5.779, 19.573], [1.764, 0.777, 21.872], [9.543, 7.773, 22.069], [3.669, 9.447, 18.412], [6.323, 8.272, 15.462], [0.97, 5.313, 16.742], [6.806, 1.018, 19.744], [5.36, 0.32, 18.379], [4.293, 7.776, 22.07], [9.874, 9.522, 23.883], [9.045, 9.37, 18.336], [0.762, 2.712, 18.885], [1.898, 4.304, 19.767], [2.617, 0.708, 17.898], [8.898, 6.51, 16.157], [1.588, 4.763, 8.388], [2.244, 0.325, 15.173], [10.242, 7.912, 18.229], [2.228, 10.448, 13.055], [6.689, 4.696, 17.542], [8.636, 9.768, 16.317], [6.584, 3.366, 10.499], [4.144, 2.422, 18.068], [5.723, 2.482, 16.316], [2.767, 7.788, 17.94], [1.594, 4.404, 14.961], [6.228, 0.369, 14.171], [6.465, 0.046, 16.283], [3.674, 5.013, 14.071], [4.822, 3.107, 14.107], [7.444, 7.814, 17.989], [10.185, 7.278, 14.5]]}, "structure_after_r2SCAN": {"cell_angstrom": [10.5, 10.5, 29.0], "elements": "Si Si O O O O Si Si O Si Si Si O O Si O O O O O Si Si Si O Si Si O O Si Si O Si O O O O O Si Si O O O O O O O O O O O Si O Si O O O Si O O O Si O O O O O O O O Si Si O O O O O O O O Hf Hf O Hf Hf O O Hf O O Hf Hf O O O Hf O O O O O O O Hf O O Hf Hf Hf Hf O O Hf Hf O O O Hf Hf O O O O O O Hf O O Hf Hf O O O O Hf O O Hf O O O Hf O Hf O O Tl Y O O O O Tl Y O O Y O Y O Y O Y", "tags": "010100010111011111010101011000001110111100011011101101011010000110011010122222112222222112211212121211111112222112212221112122121212211111221111111111111111111111", "positions_angstrom": [[0.085, 1.847, 6.187], [1.137, 8.297, 9.298], [5.733, 1.923, 8.849], [1.499, 2.914, 11.48], [9.48, 2.924, 5.556], [9.494, 8.159, 6.127], [8.336, 3.964, 6.182], [2.626, 10.078, 11.492], [6.788, 7.422, 5.897], [2.969, 2.423, 10.944], [7.179, 1.03, 13.073], [4.356, 8.13, 15.302], [6.843, 3.628, 5.608], [3.538, 6.634, 11.684], [4.615, 7.811, 11.23], [2.832, 0.873, 10.519], [5.994, 7.544, 12.027], [10.133, 0.98, 10.984], [8.656, 5.58, 6.078], [8.536, 0.654, 13.915], [0.212, 9.227, 6.478], [-0.069, 2.574, 11.266], [4.4, 2.756, 8.454], [8.076, 3.055, 15.81], [8.275, 7.118, 6.559], [8.814, 7.802, 9.563], [1.618, 9.099, 10.595], [4.267, 8.167, 5.115], [3.259, 9.254, 5.866], [3.869, 7.798, 8.234], [1.657, 8.867, 5.754], [5.261, 3.991, 5.869], [9.486, 3.034, 12.432], [8.055, 6.974, 10.668], [10.076, 4.772, 14.357], [4.216, 2.88, 5.244], [4.03, 9.266, 11.589], [9.408, 0.045, 15.129], [7.542, 7.006, 12.202], [3.352, 3.334, 9.602], [1.594, 2.156, 5.638], [10.28, 0.24, 5.991], [2.362, 7.375, 8.662], [4.752, 7.779, 9.592], [3.819, 9.578, 15.874], [8.092, 7.309, 8.179], [8.417, 1.503, 9.222], [1.446, 6.41, 13.546], [6.903, 2.639, 13.105], [3.715, 9.208, 7.436], [6.616, 3.7, 16.102], [8.746, 9.412, 9.838], [5.203, 6.975, 5.794], [7.605, 5.457, 12.662], [8.313, 3.641, 7.763], [8.501, 7.823, 13.186], [8.682, 0.426, 10.422], [0.012, 2.103, 7.788], [10.388, 7.306, 9.618], [4.516, 6.73, 7.234], [3.172, 1.799, 5.915], [5.078, 5.465, 5.169], [3.427, 1.845, 7.526], [3.592, 7.739, 13.976], [10.024, 3.473, 9.908], [3.462, 0.288, 5.358], [4.916, 3.97, 7.481], [4.12, 2.692, 11.988], [7.506, 0.534, 11.546], [9.313, 2.744, 8.656], [3.016, 6.407, 13.218], [0.502, 9.185, 8.096], [7.501, 0.99, 17.717], [3.844, 4.339, 21.727], [1.367, 2.583, 23.485], [4.176, 6.088, 23.539], [9.426, 2.581, 23.539], [1.367, 6.086, 23.485], [2.791, 2.492, 15.244], [6.635, 6.65, 16.077], [2.733, 9.585, 22.012], [6.616, 9.587, 23.483], [5.321, 7.834, 23.113], [0.07, 4.331, 23.114], [3.844, 0.836, 21.728], [1.316, 7.836, 21.526], [0.069, 7.832, 23.113], [2.655, 5.956, 19.912], [2.807, 4.512, 17.677], [0.072, 0.832, 23.114], [7.984, 9.584, 22.012], [7.801, 6.126, 19.847], [4.466, 6.816, 16.293], [9.096, 0.833, 21.727], [9.17, 2.294, 17.609], [6.566, 7.832, 21.526], [0.108, 9.505, 14.808], [1.367, 9.584, 23.485], [7.411, 9.566, 19.749], [6.618, 6.087, 23.486], [6.376, 4.704, 14.83], [4.574, 8.233, 18.939], [6.863, 4.361, 19.305], [8.585, 4.182, 18.072], [5.411, 2.841, 19.045], [9.649, 6.096, 17.771], [3.57, 6.403, 18.227], [2.732, 6.088, 22.012], [5.319, 0.834, 23.114], [4.175, 9.585, 23.538], [6.614, 2.584, 23.484], [1.213, 0.982, 19.374], [6.339, 7.573, 19.523], [9.427, 6.082, 23.536], [1.316, 4.335, 21.529], [2.422, 9.898, 19.831], [7.983, 2.582, 22.013], [7.983, 6.083, 22.011], [4.173, 2.588, 23.54], [9.875, 0.459, 18.69], [2.553, 2.502, 19.832], [0.005, 5.473, 19.374], [9.094, 4.33, 21.728], [7.826, 2.508, 19.868], [2.733, 2.587, 22.012], [6.566, 0.834, 21.527], [-0.35, 1.285, 15.93], [5.318, 4.336, 23.115], [8.383, 4.035, 13.748], [6.564, 4.336, 21.529], [5.328, 5.841, 19.26], [1.316, 0.837, 21.527], [9.094, 7.834, 21.724], [3.288, 9.5, 18.1], [5.972, 8.357, 15.128], [0.604, 5.912, 16.502], [6.36, 1.112, 19.401], [4.954, 0.382, 18.032], [3.845, 7.837, 21.725], [9.426, 9.582, 23.538], [8.639, 9.47, 18.1], [0.445, 2.781, 18.425], [1.518, 4.35, 19.416], [2.204, 0.722, 17.542], [8.531, 6.45, 15.903], [1.554, 4.783, 8.371], [1.925, 0.412, 15.06], [9.848, 8.03, 18.149], [2.154, 10.527, 12.956], [6.334, 4.817, 17.254], [8.32, 9.76, 16.072], [6.559, 3.543, 10.413], [3.708, 2.473, 17.588], [5.499, 2.512, 16.092], [2.389, 7.865, 17.582], [1.572, 4.553, 15.136], [5.884, 0.532, 13.904], [6.135, 0.082, 15.994], [3.504, 5.011, 13.904], [4.677, 3.106, 13.93], [7.072, 7.867, 17.658], [10.106, 7.188, 14.497]]}, "run_times": ["melt and quench of 2 cells with the learned potential PET-MAD, 64 runs (162 atoms): 1,993 to 5,493 s each on 4 vCPUs (AMD EPYC, Intel Xeon).", "r²SCAN relaxation, 126 runs (162 atoms): 98 to 1,571 s each on 16 vCPUs (AMD EPYC, Intel Xeon).", "HSE06 single point, 3 runs (162 atoms): 834 to 1,563 s each on 16 vCPUs (Intel Xeon)."]}